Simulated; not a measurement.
{"formula": "CdZnS2", "space_group": "Pna2_1", "property": "orbital make-up of the electronic states", "method": {"name": "r²SCAN, with Löwdin's projections of the states", "program": "our DFT code", "known_error": "In our tests on 61 crystals, our DFT code and VASP agreed within 0.05 eV on a centre and 1 point on a share nine times in ten, but another choice of orbitals often changes a share by 10 to 60% of itself, and typically moves a centre by 0.1 eV, or by 0.3 for an early metal's d and 0.7 for a metal's p."}, "notes": ["Our DFT code projects the states on free atoms' orbitals, made orthogonal by Löwdin's method, and our own script averages over energy, so counts and shares are approximate.", "A shell's centre is the mean energy of the middle 80% of its filled states, over all its element's atoms, and its marks are the means around their 10% and 90% points. Its count includes its share of the bonds, so a formally empty shell has one too.", "In our tests against measurement (in arXiv:1505.05245 and arXiv:2007.11150), r²SCAN put the d states of Zn and Cd 1.6 to 3.2 eV too high.", "Energies are from the valence-band top, and states are counted down to −17 eV. A shell may have gaps between its marks, so its centre is a mean and needn't be a level. Weight in a distant band can pull a mark far out, and the centre too.", "The shares of the highest filled and the lowest empty state are means over any states that are degenerate with them. Those within 0.3 eV can differ, since a flatter band nearby can outweigh that state.", "The remaining notes are on the crystal's structure and ground state.", "The gap in r²SCAN is typically 20 to 30% too narrow, by our tests."], "caution": "Some of these results are doubtful; see the notes after them.", "values": {"filled_shells": {"Cd 4d": {"electrons_per_atom": 10.0, "centre_eV": -7.67, "lower_mark_eV": -7.9, "upper_mark_eV": -7.2}, "Zn 3d": {"electrons_per_atom": 10.0, "centre_eV": -5.98, "lower_mark_eV": -6.2, "upper_mark_eV": -5.2}, "S 3p": {"electrons_per_atom": 5.2, "centre_eV": -2.26, "lower_mark_eV": -5.3, "upper_mark_eV": -0.7}}, "shares_within_0.3_eV_of_the_valence_band_top_percent": {"S 3p": 90, "Zn 3d": 5, "Cd 4d": 3, "the rest": 2}, "shares_within_0.3_eV_of_the_conduction_band_bottom_percent": {"S 3p": 8, "the rest": 92}, "shares_of_the_highest_filled_state_percent": {"S 3p": 90, "Zn 3d": 5, "Cd 4d": 4, "the rest": 1}, "shares_of_the_lowest_empty_state_percent": {"S 3p": 1, "the rest": 99}}, "structure": {"cell": {"a": 6.866, "b": 7.988, "c": 6.5}, "sites": [["Cd", "4a", 0.0876, 0.1235, 0], ["Zn", "4a", 0.0781, 0.6261, -0.0003], ["S", "4a", 0.0678, 0.6115, 0.6402], ["S", "4a", 0.097, 0.1386, 0.6083]], "relaxed_in": "r²SCAN", "starting_structure": "a calculated one from the Alexandria database"}, "ground_state": {"method": "r²SCAN", "program": "our DFT code", "energy_above_hull_meV_per_atom": 6, "magnetic_order": "none"}, "notes_on_the_results": {"notes": ["The rest of the states lies in shells that aren't named, such as most elements' outer s, or in no orbital, as between the atoms. At the conduction-band bottom it is so large that the named shells are a poor description. Most metals' empty p shells aren't projected on, so their neighbours' counts and shares take in part of that weight."]}, "run_times": {"this_property": ["Our DFT code, r²SCAN single point with density of states (16 atoms, 4×4×4 k-mesh, 504-point k-mesh for the density of states): 41 s on 16 vCPUs (AMD EPYC)."]}}